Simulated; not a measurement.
{"formula": "Hf3VP4", "space_group": "P3m1", "property": "magnetocrystalline anisotropy and orbital moments", "method": {"name": "r²SCAN with spin–orbit coupling, in the projected form, by second variation, summed by tetrahedra", "program": "dft", "known_error": "On 20 ferromagnetic metals in our tests, given their measured structures and orders, it had the measured easy direction for 16 and the anisotropy constant within a factor of two for 10, but another order can reverse its sign. r²SCAN has no unique form for spins that can tilt. On 60 random magnets with small cells, in the DFT code but with smearing, older PAW data and coarser k-meshes, the spin–orbit part in its multicollinear form, which we trust less, differed from the projected form's by a median of 21%, and had the other sign for 6. In the projected form, second variation came within 10% of self-consistent runs for 56 of the 58 of those that had both."}, "notes": ["The anisotropy is for 0 K, and includes the dipolar energy. We haven't tested the orbital moments against measurements.", "An element's sites are numbered as they come in the structure.", "The remaining notes are on the crystal's structure and ground state.", "r²SCAN can give a metal moments that are too large, or that the real one lacks, and can choose the wrong order."], "caution": "Some of these results are doubtful; see the notes after them.", "structure": {"cell": {"a": 3.647, "c": 11.959}, "sites": [["Hf", "1a", 0, 0, 0], ["Hf", "1a", 0, 0, 0.2762], ["Hf", "1b", "1/3", "2/3", 0.5212], ["V", "1b", "1/3", "2/3", 0.7799], ["P", "1a", 0, 0, 0.6566], ["P", "1b", "1/3", "2/3", 0.1382], ["P", "1c", "2/3", "1/3", 0.3979], ["P", "1c", "2/3", "1/3", 0.8782]], "relaxed_in": "r²SCAN", "starting_structure": "a calculated one from the Open Quantum Materials Database"}, "values": {"anisotropy_constant_MJ_per_m3": 0.0067, "anisotropy_energy_meV_per_magnetic_atom": 0.0058, "easy_axis": "[0.50 1 −0.41]", "hard_axis": "[0.50 1 0.17]", "direction_is_clear_of_the_k_point_error": false, "orbital_moments_μB": {"spins along [0.50 1 −0.41]": {"Hf1": 0.0, "V": -0.022}, "spins along a": {"Hf1": -0.01, "V": -0.019}}}, "ground_state": {"method": "r²SCAN", "program": "dft", "energy_above_hull_meV_per_atom": 35, "magnetic_order": "antiferromagnetic"}, "notes_on_the_results": {"notes": ["In the calculated order, spins are opposed in 2/3 of the V–V pairs at 3.65 Å. The real crystal's pattern can be another.", "Spin–orbit coupling is added to the collinear state by second variation. In r²SCAN the spin moments within atomic spheres are Hf1 ±0.06, V ±1.60 μB.", "The easiest direction comes out as [0.50 1 −0.41]. Spins along a cost 0.0058 meV per magnetic atom more, and along [0.50 1 0.17], the hardest, 0.0707. The barrier between the first two is K = 0.0067 MJ/m³, to within about 0.0136 from the k-points and how they are summed. K is too near its error, so which direction is easier isn't settled. The order has less symmetry than the crystal, and this is for the domain whose spins are reversed by the shortest step along [110] and kept by that along a.", "In meV per magnetic atom, the energy along a less that along [0.50 1 −0.41] is made of +0.0038 from spin–orbit coupling in second variation with smearing, +0.0118 from removing the smearing and −0.0098 from the dipolar fields between the atoms (without a sample's shape). Half the change in each element's spin–orbit energy is Hf +0.0114, V −0.0082, P −0.0029. That splits what two elements cause together equally between them, and would add up to the first part if second order were exact. Here the shares add up to +0.0002, which is far from it, so they are at best a rough guide to which element causes the anisotropy.", "Orbital moments are means over a site's atoms, projected on orthogonalised (Löwdin) atomic orbitals, in second variation, and positive where parallel to the atom's spin.", "The elements' parts nearly cancel, so second variation may be far off a self-consistent result.", "The dipolar part is summed over the spin density of the run without spin–orbit coupling. It leaves out each atom's field on itself, taking an atom to be all the points that lie nearest to it. With touching spheres as the atoms, it would be −0.0101 meV per magnetic atom, in place of −0.0098.", "In its projected form, r²SCAN sees the spin density only along the direction that is being tested, so a tilt of the spins away from that direction has no exchange field.", "The finest k-mesh has 1,600 points. The directions' energies are summed on it by tetrahedra, which have no smearing but converge more slowly with the k-mesh. The density, the spin and orbital moments and the elements' shares have a Gaussian smearing of 0.1 eV. The PAW data and the cutoff, of 429 eV, are the defaults of the DFT code.", "The remaining notes are on the crystal's structure and ground state.", "In its magnetic order, a distortion strains the crystal by up to 0.7% and shifts atoms by up to 0.03 Å, which is averaged out in the structure that is given."]}, "run_times": {"this_property": ["r²SCAN single point (16 atoms, 200 k-points, spin-polarised): 40 s on 8 vCPUs (Intel Xeon).", "NumPy and SciPy, dipolar sum over the spin density: 4 s on 8 vCPUs (Intel Xeon).", "r²SCAN single point with force-theorem magnetic anisotropy, continued from the converged state (16 atoms, 200 k-points, 1,600-point k-mesh for the non-self-consistent bands, spin-polarised): 14 min on 8 vCPUs (Intel Xeon).", "Together these used 1.9 vCPU-hours."]}}